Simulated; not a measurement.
{"formula": "C11H16ClN5O2", "space_group": "Cc", "property": "band gap under pressure", "method": {"name": "r²SCAN+rVV10, from cells of slightly less and more volume with the shape and atoms relaxed, at 0 K", "program": "dft", "known_error": "In our tests of r²SCAN on nine mostly stiff crystals without moments, the gap's dE/d ln V was on average 1.0 eV from the measured one and its dE/dP 7 meV per GPa, though a soft crystal's error per GPa can be many times that."}, "notes": ["Its molecules, chains or layers are only weakly bound to one another, so the modulus, and any slope per GPa, is rough.", "The remaining notes are on the crystal's structure and ground state.", "In a crystal of molecules, the gap in r²SCAN+rVV10 was typically 35 to 45% narrower than by G₀W₀ in our tests."], "values": {"gap_slope_with_pressure_meV_per_GPa": -96.2, "gap_slope_with_log_volume_eV": 1.29, "least_direct_gap_slope_with_log_volume_eV": 1.09, "hydrostatic_bulk_modulus_GPa": 13.4}, "structure": {"cell": {"a": 22.665, "b": 4.399, "c": 12.717, "beta": 108.68}, "sites": [["C", "4a", 0, -0.0121, 0], ["C", "4a", 0.0046, 0.1587, 0.2862], ["C", "4a", 0.0596, 0.2235, 0.3883], ["C", "4a", 0.1119, 0.1063, 0.0446], ["C", "4a", 0.1628, 0.4031, 0.1858], ["C", "4a", 0.2165, 0.1564, 0.0942], ["C", "4a", 0.2712, 0.1233, 0.4888], ["C", "4a", 0.3219, 0.0353, 0.4411], ["C", "4a", 0.331, 0.1391, 0.1594], ["C", "4a", 0.3808, 0.1988, 0.1055], ["C", "4a", 0.4463, 0.4659, 0.3934], ["H", "4a", 0.0004, 0.1702, 0.0579], ["H", "4a", 0.0027, 0.3261, 0.2219], ["H", "4a", 0.0099, 0.0684, 0.7539], ["H", "4a", 0.057, 0.4578, 0.4157], ["H", "4a", 0.1029, 0.1962, 0.3701], ["H", "4a", 0.2262, 0.1215, 0.4244], ["H", "4a", 0.2792, 0.3538, 0.5233], ["H", "4a", 0.3109, 0.1867, 0.8992], ["H", "4a", 0.3245, 0.2038, 0.38], ["H", "4a", 0.3279, 0.3329, 0.2107], ["H", "4a", 0.3437, 0.0636, 0.7122], ["H", "4a", 0.3748, 0.4258, 0.0677], ["H", "4a", 0.4025, 0.5034, 0.4098], ["H", "4a", 0.4263, 0.1894, 0.1692], ["H", "4a", 0.447, 0.2322, 0.3631], ["H", "4a", 0.4946, 0.2692, 0.0378], ["O", "4a", 0.3812, 0.9755, 0.0247], ["O", "4a", 0.4473, 0.3224, 0.8092], ["N", "4a", 0.0586, -0.0144, 0.9763], ["N", "4a", 0.108, 0.2994, 0.1257], ["N", "4a", 0.1647, 0.0324, 0.0259], ["N", "4a", 0.2186, 0.3461, 0.1797], ["N", "4a", 0.2705, 0.0916, 0.0755], ["Cl", "4a", 0.1615, 0.3444, 0.7915]], "relaxed_in": "r²SCAN+rVV10", "starting_structure": "a measured one from the Crystallography Open Database"}, "ground_state": {"method": "r²SCAN+rVV10", "program": "dft", "energy_above_hull_meV_per_atom": 246, "band_gap_eV": 3.81, "magnetic_order": "none"}, "notes_on_the_results": {"notes": ["With 2% less and more volume (steps of 0.02 in ln V), and the shape and atoms relaxed, the pressure changes by +0.29 and −0.24 GPa, which is a bulk modulus of 13.4 GPa. Each 1% of volume changes a by 0.19%, b by 0.48% and c by 0.33%, and the angles too.", "The r²SCAN+rVV10 gap changes by −27 meV when squeezed and by +24 meV when stretched, so dE/d ln V is 1.29 eV and dE/dP is −96.2 meV per GPa.", "The least direct gap changes by −22 meV when squeezed and by +22 meV when stretched, so its dE/d ln V is 1.09 eV and its dE/dP is −81.2 meV per GPa.", "The remaining notes are on the crystal's structure and ground state.", "Its volume ends 8% smaller than in the measured structure from which it began. The calculation leaves out thermal and zero-point expansion."]}, "run_times": {"this_property": ["r²SCAN+rVV10 relaxation in a fixed cell, 9 runs (70 atoms, 81 k-points): from 32 s (4 steps) to 5.4 min (8 steps) on 16 vCPUs, summing to 17 min.", "r²SCAN+rVV10 single point with band energies, 3 runs (70 atoms): from 16 s to 32 s (both of those: 20 k-points, bands at 34 k-points) on 16 vCPUs, summing to 64 s.", "Together these used 4.7 vCPU-hours."]}}